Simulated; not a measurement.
{"formula": "C11H11CdN3O8", "space_group": "P-1", "property": "band gap", "method": {"name": "HSE06, without phonons or spin–orbit coupling, but for the values that name the coupling", "program": "dft", "known_error": "In our tests on 150 semiconductors to which it gave 1 to 4 eV, HSE06 missed the measured gap by 0.3 eV on average, and was up to about 1 eV too narrow in ionic ones."}, "notes": ["Coordinates of k are in the reciprocal axes of the conventional cell."], "values": {"band_gap_eV": 3.12, "gap_type": "indirect", "valence_top_at": "zone-boundary point k = (0.5, 0.5, −0.5)", "conduction_bottom_at": "zone-boundary point k = (0.5, 0, 0)", "least_direct_gap_eV": 3.17, "least_direct_gap_at": "zone-boundary point k = (0.5, 0, 0)", "band_gap_with_spin_orbit_eV": 3.12}, "structure": {"cell": {"a": 8.944, "b": 9.408, "c": 9.417, "alpha": 115.02, "beta": 103.81, "gamma": 101.1}, "sites": [["Cd", "2i", 0.0336, 0.1915, 0.4623], ["C", "2i", 0.1176, 0.9138, 0.2826], ["C", "2i", 0.1411, 0.6769, 0.0425], ["C", "2i", 0.1487, 0.434, 0.7934], ["C", "2i", 0.1916, 0.7822, 0.215], ["C", "2i", 0.2083, 0.5524, 0.9783], ["C", "2i", 0.3153, 0.7686, 0.3255], ["C", "2i", 0.3008, 0.7562, 0.6918], ["C", "2i", 0.3287, 0.5348, 0.0881], ["C", "2i", 0.3408, 0.0186, 0.776], ["C", "2i", 0.3816, 0.6453, 0.2588], ["C", "2i", 0.4889, 0.0038, 0.8341], ["O", "2i", 0.0419, 0.4525, 0.6941], ["O", "2i", 0.0488, 0.9636, 0.1879], ["O", "2i", 0.1291, 0.9738, 0.4341], ["O", "2i", 0.1372, 0.3691, 0.3728], ["O", "2i", 0.2046, 0.3159, 0.743], ["O", "2i", 0.217, 0.1729, 0.1092], ["O", "2i", 0.4053, 0.2464, 0.4907], ["O", "2i", 0.4651, 0.5042, 0.6768], ["N", "2i", 0.2242, 0.8629, 0.6879], ["N", "2i", 0.4611, 0.8382, 0.7801], ["N", "2i", 0.5133, 0.6302, 0.3724], ["H", "2i", 0.0476, 0.6912, 0.9575], ["H", "2i", 0.0634, 0.4208, 0.3343], ["H", "2i", 0.1451, 0.1427, -0.0021], ["H", "2i", 0.1637, 0.0841, 0.1273], ["H", "2i", 0.177, 0.315, 0.2821], ["H", "2i", 0.2465, 0.6228, 0.6295], ["H", "2i", 0.3098, 0.1276, 0.7887], ["H", "2i", 0.3583, 0.8527, 0.4594], ["H", "2i", 0.381, 0.4378, 0.0411], ["H", "2i", 0.3914, 0.9054, 0.0887], ["H", "2i", 0.4495, 0.2104, 0.1964]], "relaxed_in": "r²SCAN+rVV10", "starting_structure": "a measured one from the Crystallography Open Database"}, "ground_state": {"method": "r²SCAN+rVV10", "program": "dft", "energy_above_hull_meV_per_atom": 261, "band_gap_eV": 2.24, "magnetic_order": "none"}, "notes_on_the_results": {"notes": ["Spin–orbit coupling doesn't change the gap in r²SCAN on this structure, and so is taken not to change HSE06's.", "The remaining notes are on the crystal's structure and ground state.", "Its volume ends 7% smaller than in the measured structure from which it began. The calculation leaves out thermal and zero-point expansion."]}, "run_times": {"this_property": ["HSE06 single point with band energies (68 atoms, 18 k-points, bands at 8 k-points): 37 s on 32 vCPUs (AMD EPYC).", "r²SCAN single point, 2 runs (68 atoms): 13 s (18 k-points) and 32 s (64 k-points) on 16 vCPUs (AMD EPYC).", "r²SCAN single point with band energies, 2 runs (68 atoms, 18 k-points): 28 s (bands at 67 k-points) and 34 s (bands at 76 k-points) on 16 vCPUs (AMD EPYC).", "r²SCAN+SOC single point with band energies (68 atoms, 18 k-points, with a search for the band edges over many further k-points): 38 s on 16 vCPUs (AMD EPYC).", "Together these used 58 vCPU-minutes.", "Of these, the runs added for a study of the band edges with spin–orbit coupling (methods run: r²SCAN, r²SCAN+SOC) used 39 vCPU-minutes.", "A calculation may also rest on runs that weren't added for it."]}}